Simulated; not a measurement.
{"material": "C2/c Cu₆Sn₅(001) on Pm-3m LaMg(100)", "family": "joints between two conductors", "design": {"substrate": "LaMg", "film": "Cu6Sn5", "fit": 1}, "method": "One abrupt interface between two stoichiometric slabs in vacuum, at 0 K, with the film strained to the substrate. Indices are on the axes of each space group's standard setting. Each crystal was relaxed beforehand in r²SCAN+rVV10 in VASP. The learned potential PET-MAD ranked its faces and endings, and with D3 chose the arrangement, and but for magnetic metals and some other magnets set the film's thinning and inner displacements and each slab's far face, which DFT holds as they are. r²SCAN+rVV10 in our DFT code (PAW, 480 eV, dipole correction) relaxed up to 6 Å on each side of the interface, and the same atoms of each slab alone, for up to three pairs of endings. The values are those of the pair with the highest work of separation less the cost of its two cuts, which is the potential's less what the bare slabs gain in DFT.", "check_against_measurements": {"summary": "The works were compared with published values for 30 pairs. The 6 pairs of solid elements, whose values rest on estimated surface energies, were 0.27 J/m² off (root mean square), but the 24 of a metal on a carbide, nitride or boride, mostly measured as liquid drops and then raised by 28% (the median by which the solid metals' calculated surface energies exceed their liquids' measured surface tensions), were 1.3 J/m² too high on average, and their differences hardly beat predicting none (1.15 against 1.26 J/m²). The work functions of 41 faces, nearly all of elements, were 0.31 eV off, and 0.11 eV too low on average. Works between other compounds, and the distance, are unchecked. About a fifth of the library was added after this comparison: most of its magnets, ordered alloys and semimetals, every crystal of over 24 atoms, and those with Pr, Nd or a noble gas.", "properties": {"work of separation": {"bar": "missed, with an error in a change of 1.18 J/m², against a bar of 0.45 and 1.44 for predicting no change", "least_change_taken_as_resolved": "1.45 J/m²"}, "contact potential": {"bar": "missed, with an error in a change of 0.41 eV, against a bar of 0.30 and 0.82 for predicting no change", "least_change_taken_as_resolved": "0.45 eV"}}}, "warnings": ["Nothing tests how far the two crystals would react in time, or whether this interface could be grown. Other faces, endings or oxygen contents can give very different values."], "caution": "Some of these results are doubtful; see the notes after them.", "substrate": {"formula": "LaMg", "space_group": "Pm-3m", "lattice_lengths_A": [3.963, 3.963, 3.963], "face": "(100)", "cells_in_the_ending": 1, "outer_planes_before_relaxing": "La, Mg at 2.0 Å", "on_the_relaxed_bare_face": "each element's outermost atom lies at a depth of 0.0 Å for La and 1.9 Å for Mg", "bare_work_function_eV": 2.51}, "film": {"formula": "Cu6Sn5", "space_group": "C2/c", "lattice_lengths_A": [10.944, 7.237, 9.824], "face": "(001)", "cells_in_the_ending": 1, "outer_planes_before_relaxing": "Cu, Sn at 0.3 Å, Cu at 0.9 Å, CuSn at 1.4 Å", "on_the_relaxed_bare_face": "each element's outermost atom lies at a depth of 0.0 Å for Sn and 0.1 Å for Cu", "note": "The lattice lengths are the unstrained crystal's, and the bare levels the strained film's.", "bare_work_function_eV": 4.49}, "fit": "3 cells of Cu₆Sn₅(001) on 8 of LaMg(100), with [100] along [01-1], in 125.7 Å² and 147 atoms; the film is strained by +3.3% and +2.4% in the plane and −2.5% along its normal", "values": {"work_of_separation_J_per_m2": 2.4, "shortest_distance_across_A": 2.78, "contact_potential_eV": 1.98}, "standard_errors": {"work_of_separation_J_per_m2": 0.02, "contact_potential_eV": 0.01, "shortest_distance_across_A": 0.01}, "definitions": {"work_of_separation_J_per_m2": "The energy to part the interface into two relaxed slabs, with the film still strained.", "shortest_distance_across_A": "The shortest distance between an atom of the substrate and one of the film.", "contact_potential_eV": "The film's work function less the substrate's, on the bare faces that join.", "standard_errors": "Rough allowances for tied endings, a field in a slab, charge in r²SCAN's bands or a semimetal's gap on the k-mesh. They aren't statistical, and leave out the method's own error."}, "search": ["the learned potential PET-MAD, with D3's dispersion, relaxed 48 placings of 6 pairs of endings, and has a work of separation of 2.56 J/m² for this one", "LaMg ends, before relaxing and in one cell of its face, in La, Mg at 2.0 Å", "Cu₆Sn₅ ends, before relaxing and in one cell of its face, in Cu, Sn at 0.3 Å, Cu at 0.9 Å, CuSn at 1.4 Å"], "other_endings": ["in the same DFT with Cu₆Sn₅ ending in CuSn, Sn at 0.6 Å, Cu at 1.3 Å, Sn at 1.7 Å, which ranks 0.04 J/m² behind: contact potential +1.96 eV and work of separation 2.36 J/m², with a bare work function of 4.48 eV for Cu₆Sn₅ and Cu–La nearest across (its joined cell's furthest atom, of Cu, moved 2.35 Å; less sure, for a rearranged joined cell and the start of a reaction or of mixing)", "in the same DFT with Cu₆Sn₅ ending in Cu, CuSn at 0.9 Å, Sn at 1.3 Å, Cu at 2.1 Å, which ranks 0.12 J/m² behind: contact potential +2.07 eV and work of separation 2.20 J/m², with a bare work function of 4.58 eV for Cu₆Sn₅ and Cu–Mg nearest across (its joined cell's furthest atom, of Mg, moved 2.57 Å; less sure, for a rearranged joined cell, a rearranged bare slab, the start of a reaction or of mixing and a slab that may have changed form)", "another pair of endings ties with the first, in this ranking or in the potential's alone, so its values could have come first"], "bonding": "shortest distance across 2.78 Å (Cu–La, the film's atom first); contacts within 1.17 times their covalent radii and 0.7 Å of both atoms' shortest: Cu–La 24.7 per nm² at 2.78–3.81 Å, Cu–Mg 0.8 per nm² at 2.98 Å, Sn–Mg 1.6 per nm² at 3.00–3.13 Å, Sn–La 15.9 per nm² at 3.08–3.69 Å", "structure": {"cell_A": [[-7.927, 7.927, 0.0], [-3.963, -11.89, 0.0], [0.0, 0.0, 38.4]], "symbols": "Mg La Mg La Mg La Mg La Mg La Mg La Mg La Mg La Mg La Mg La Mg La Mg La Mg La Mg La Mg La Mg La Mg La Mg La Mg La Mg La Mg La Mg La Mg La Mg La Sn Cu Sn Cu Sn Cu Cu Sn Cu Sn Cu Sn Cu Sn Cu Sn Cu Cu Sn Cu Sn Cu Sn Cu Sn Cu Sn Cu Cu Sn Cu Sn Cu Sn Cu Sn Cu Sn Cu Cu Sn Cu Sn Cu Sn Cu Sn Cu Sn Cu Cu Sn Cu Sn Cu Sn Cu Sn Cu Sn Cu Cu Sn Cu Sn Cu Sn Cu Sn Cu Sn Cu Cu Sn Cu Sn Cu Sn Cu Sn Cu Sn Cu Cu Sn Cu Sn Cu Sn Cu Sn Cu Sn Cu Cu Sn Cu Sn Cu", "substrate_atoms": 48, "positions_from_the_learned_potential_A": [[-5.94, -1.99, 7.08], [-7.93, -3.97, 9.05], [-5.94, -1.98, 11.03], [-7.75, -4.0, 12.98], [-5.66, -2.36, 15.19], [-8.71, -3.59, 17.46], [-5.94, 1.97, 7.08], [-7.93, -0.0, 9.05], [-5.94, 1.98, 11.03], [-7.82, 0.02, 13.08], [-5.65, 2.05, 15.09], [-7.83, -0.18, 16.26], [-5.94, 5.94, 7.08], [-7.93, 3.96, 9.05], [-5.94, 5.94, 11.03], [-7.85, 4.01, 13.04], [-9.82, -5.65, 14.89], [-8.01, 4.09, 16.25], [-9.91, 1.97, 7.08], [-3.96, -7.93, 9.05], [-9.91, 1.98, 11.03], [-4.07, -8.02, 13.02], [-2.06, -5.9, 14.72], [-3.38, -8.17, 16.6], [-1.98, -1.99, 7.08], [-3.96, -3.97, 9.05], [-1.98, -1.98, 11.03], [-3.96, -4.01, 12.93], [-2.44, -2.02, 15.13], [-3.4, -4.36, 17.55], [-1.98, 1.97, 7.08], [-3.96, -0.0, 9.05], [-1.98, 1.98, 11.03], [-4.01, 0.02, 13.12], [-2.41, 2.28, 15.27], [-3.8, -0.08, 17.98], [-5.94, -5.95, 7.08], [-3.96, 3.96, 9.05], [-5.94, -5.95, 11.03], [-7.93, -7.81, 13.02], [-5.84, -5.84, 15.25], [-8.13, -7.58, 17.28], [-9.91, -1.99, 7.08], [-7.93, 7.92, 9.05], [-9.91, -1.98, 11.03], [-0.26, -0.03, 13.12], [-9.84, -2.25, 14.55], [-0.43, 0.25, 16.55], [-7.77, 6.7, 31.32], [-5.83, -9.02, 30.9], [-8.02, -5.05, 31.02], [-4.09, -10.73, 30.14], [-4.23, 3.56, 30.02], [-10.18, -4.38, 29.25], [-2.41, 1.69, 28.78], [-7.04, 4.9, 28.82], [-8.5, -6.08, 28.42], [-5.93, -5.46, 27.89], [-6.92, -7.97, 27.55], [-9.25, -3.82, 26.75], [-5.26, -9.63, 26.52], [-5.24, 4.44, 26.25], [-11.55, -3.38, 25.49], [-5.92, -7.24, 25.16], [-9.92, -5.21, 24.6], [-6.78, 4.16, 24.15], [-7.37, -4.34, 24.15], [-8.23, -6.91, 23.72], [-4.96, 2.37, 23.17], [-6.4, -8.55, 22.67], [-6.66, 5.87, 22.17], [-4.62, -10.32, 21.83], [-6.66, -5.99, 21.82], [-10.67, -3.92, 20.62], [-3.04, 1.74, 20.58], [-8.71, -5.54, 20.07], [-6.47, -4.58, 19.52], [-5.59, 3.84, 20.25], [-7.06, -7.67, 20.0], [-6.91, 6.2, 18.55], [-5.88, -9.41, 18.2], [-5.13, -6.51, 31.32], [-7.15, -2.42, 30.9], [-9.34, 1.55, 31.02], [-5.41, -4.12, 30.14], [-9.51, -1.72, 30.02], [-3.58, -5.71, 29.25], [-7.7, -3.59, 28.78], [-4.4, -8.31, 28.82], [-9.82, 0.52, 28.42], [-7.25, 1.14, 27.89], [-8.24, -1.37, 27.55], [-2.65, -5.14, 26.75], [-6.58, -3.02, 26.52], [-10.52, -0.84, 26.25], [-4.94, -4.7, 25.49], [-7.25, -0.64, 25.16], [-3.32, -6.53, 24.6], [-4.14, -9.05, 24.15], [-8.69, 2.26, 24.15], [-9.55, -0.3, 23.72], [-10.21, -2.92, 23.11], [-7.7, -1.9, 22.88], [-3.83, -7.58, 22.02], [-5.9, -3.47, 21.84], [-8.4, 0.47, 21.34], [-4.37, -5.23, 20.75], [-8.19, -2.78, 20.52], [-2.87, -6.96, 19.68], [-8.98, 1.69, 18.22], [-3.48, -9.62, 19.45], [-9.11, -0.74, 18.92], [-5.3, -6.66, 18.49], [-6.78, -0.33, 19.32], [-6.45, 0.09, 31.32], [-8.47, 4.19, 30.9], [-2.74, 0.23, 31.02], [-6.73, 2.49, 30.14], [-2.91, -3.04, 30.02], [-4.9, 0.9, 29.25], [-9.02, 3.01, 28.78], [-5.72, -1.7, 28.82], [-3.21, -0.8, 28.42], [-0.64, -0.18, 27.89], [-1.63, -2.69, 27.55], [-3.97, 1.47, 26.75], [-7.9, 3.58, 26.52], [-3.92, -2.16, 26.25], [-6.27, 1.9, 25.49], [-8.57, 5.97, 25.16], [-4.64, 0.07, 24.6], [-5.46, -2.45, 24.15], [-2.08, 0.94, 24.15], [-2.94, -1.62, 23.72], [-3.63, -4.24, 23.18], [-1.13, -3.26, 22.85], [-5.09, -0.97, 21.88], [-7.49, 3.0, 21.81], [-1.97, -1.27, 21.29], [-5.75, 1.29, 20.86], [-1.92, -4.48, 20.51], [-4.02, -2.72, 20.07], [-1.06, 0.23, 19.47], [-5.88, -2.44, 18.15], [-1.65, -2.14, 18.64], [-6.31, 1.93, 18.07], [-7.89, 3.84, 19.03]], "relaxed_positions_A": [[-5.94, -1.99, 7.08], [-7.93, -3.97, 9.05], [-5.94, -1.98, 11.03], [-7.77, -4.0, 12.95], [-5.69, -2.3, 15.18], [-8.73, -3.63, 17.48], [-5.94, 1.97, 7.08], [-7.93, -0.0, 9.05], [-5.94, 1.98, 11.03], [-7.82, 0.02, 13.05], [-5.66, 2.0, 15.1], [-7.92, -0.17, 16.41], [-5.94, 5.94, 7.08], [-7.93, 3.96, 9.05], [-5.94, 5.94, 11.03], [-7.87, 4.03, 13.04], [-9.84, -5.67, 14.85], [-8.01, 4.09, 16.36], [-9.91, 1.97, 7.08], [-3.96, -7.93, 9.05], [-9.91, 1.98, 11.03], [-4.06, -7.98, 13.0], [-2.05, -5.86, 14.69], [-3.38, -8.11, 16.68], [-1.98, -1.99, 7.08], [-3.96, -3.97, 9.05], [-1.98, -1.98, 11.03], [-3.95, -4.01, 12.89], [-2.42, -2.03, 15.08], [-3.42, -4.38, 17.55], [-1.98, 1.97, 7.08], [-3.96, -0.0, 9.05], [-1.98, 1.98, 11.03], [-3.98, 0.03, 13.05], [-2.4, 2.29, 15.27], [-3.75, -0.07, 17.92], [-5.94, -5.95, 7.08], [-3.96, 3.96, 9.05], [-5.94, -5.95, 11.03], [-7.95, -7.84, 12.99], [-5.85, -5.87, 15.2], [-8.16, -7.57, 17.29], [-9.91, -1.99, 7.08], [-7.93, 7.92, 9.05], [-9.91, -1.98, 11.03], [-0.21, -0.05, 13.06], [-9.86, -2.24, 14.55], [-0.4, 0.24, 16.59], [-7.76, 6.66, 31.42], [-5.82, -9.06, 31.0], [-8.01, -5.09, 31.12], [-4.08, -10.77, 30.24], [-4.22, 3.52, 30.11], [-10.17, -4.43, 29.35], [-2.4, 1.65, 28.88], [-7.03, 4.86, 28.92], [-8.48, -6.12, 28.52], [-5.92, -5.5, 27.99], [-6.91, -8.01, 27.64], [-9.24, -3.86, 26.85], [-5.24, -9.67, 26.62], [-5.23, 4.4, 26.35], [-11.54, -3.42, 25.59], [-5.91, -7.28, 25.26], [-9.91, -5.25, 24.69], [-6.77, 4.12, 24.24], [-7.36, -4.38, 24.25], [-8.22, -6.95, 23.82], [-4.93, 2.33, 23.27], [-6.38, -8.57, 22.74], [-6.66, 5.86, 22.27], [-4.64, -10.35, 21.93], [-6.66, -6.02, 21.88], [-10.68, -3.89, 20.75], [-3.03, 1.76, 20.59], [-8.73, -5.53, 20.16], [-6.47, -4.55, 19.58], [-5.62, 3.82, 20.35], [-7.13, -7.64, 20.02], [-6.95, 6.24, 18.68], [-5.87, -9.4, 18.2], [-5.12, -6.55, 31.42], [-7.14, -2.46, 31.0], [-9.33, 1.51, 31.12], [-5.4, -4.16, 30.24], [-9.5, -1.76, 30.11], [-3.57, -5.75, 29.35], [-7.69, -3.63, 28.88], [-4.39, -8.35, 28.92], [-9.81, 0.48, 28.52], [-7.24, 1.1, 27.99], [-8.23, -1.41, 27.64], [-2.64, -5.18, 26.85], [-6.57, -3.06, 26.62], [-10.51, -0.88, 26.35], [-4.93, -4.74, 25.59], [-7.23, -0.68, 25.26], [-3.31, -6.57, 24.69], [-4.13, -9.09, 24.24], [-8.68, 2.22, 24.25], [-9.54, -0.34, 23.82], [-10.21, -2.96, 23.23], [-7.7, -1.94, 22.97], [-3.83, -7.56, 22.16], [-5.89, -3.49, 21.92], [-8.36, 0.42, 21.46], [-4.37, -5.19, 20.82], [-8.18, -2.79, 20.58], [-2.89, -6.96, 19.79], [-8.97, 1.7, 18.38], [-3.5, -9.59, 19.53], [-9.11, -0.73, 19.08], [-5.32, -6.66, 18.59], [-6.75, -0.34, 19.43], [-6.44, 0.05, 31.42], [-8.46, 4.15, 31.0], [-2.72, 0.19, 31.12], [-6.72, 2.45, 30.24], [-2.9, -3.08, 30.11], [-4.89, 0.86, 29.35], [-9.01, 2.97, 28.88], [-5.71, -1.74, 28.92], [-3.2, -0.84, 28.52], [-0.63, -0.22, 27.99], [-1.62, -2.73, 27.64], [-3.96, 1.43, 26.85], [-7.89, 3.54, 26.62], [-3.91, -2.2, 26.35], [-6.26, 1.86, 25.59], [-8.56, 5.93, 25.26], [-4.63, 0.03, 24.69], [-5.45, -2.49, 24.24], [-2.07, 0.9, 24.25], [-2.93, -1.67, 23.82], [-3.61, -4.29, 23.28], [-1.12, -3.29, 22.92], [-5.04, -1.02, 21.96], [-7.5, 2.95, 21.91], [-1.91, -1.29, 21.39], [-5.72, 1.26, 20.98], [-1.92, -4.47, 20.56], [-4.0, -2.7, 20.06], [-1.03, 0.22, 19.55], [-5.89, -2.41, 18.17], [-1.66, -2.16, 18.75], [-6.29, 1.91, 18.17], [-7.86, 3.84, 19.12]], "largest_force_eV_per_A": 0.024}, "notes_on_the_results": {"warnings": ["The joined cell has rearranged, moving an atom of Cu in Cu₆Sn₅ by 2.5 Å, and another search could end elsewhere.", "The crystals have begun to react or mix, and the values include that. These atoms have lost at least half of their shortest bonds to their own crystal, and are bonded to the other: 1 Sn of Cu₆Sn₅ (from Cu to Mg).", "In the joined cell, through much of the slab of LaMg, some distances between neighbours have changed by about 0.4 Å beyond any strain, so it may no longer have the structure that is named."]}, "run_times": ["structure search with the learned potential PET-MAD and D3 (147 atoms): 317 s on 16 vCPUs (AMD EPYC).", "r²SCAN+rVV10 relaxation of a slab in our DFT code, 6 runs (99 to 147 atoms): 188 to 1,231 s each on 16 vCPUs (Intel Xeon).", "r²SCAN+rVV10 single point of a slab in our DFT code, 3 runs (147 atoms): 292 to 368 s each on 60 vCPUs (Intel Xeon).", "r²SCAN+rVV10 relaxation of a slab in our DFT code (48 atoms): 187 s on 16 vCPUs (Intel Xeon).", "r²SCAN+rVV10 single point of a slab in our DFT code (48 atoms): 224 s on 16 vCPUs (Intel Xeon).", "r²SCAN+rVV10 single point of a slab in our DFT code, 3 runs (99 atoms): 373 to 394 s each on 16 vCPUs (Intel Xeon)."]}